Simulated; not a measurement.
{"formula": "Zn4InAs3", "space_group": "R-3m", "property": "band gap", "method": {"name": "HSE06, without phonons or spin–orbit coupling, but for the values that name the coupling", "program": "dft", "known_error": "In our tests HSE06 closed several narrow gaps, of up to 0.3 eV, and an optical one of 0.75 eV. A zero can also be false where the real crystal has a lower symmetry."}, "structure": {"cell": {"a": 4.139, "c": 34.349}, "sites": [["Zn", "6c", 0, 0, 0.1976], ["Zn", "6c", 0, 0, 0.4141], ["In", "3a", 0, 0, 0], ["As", "3b", 0, 0, 0.5], ["As", "6c", 0, 0, 0.2694]], "relaxed_in": "r²SCAN", "starting_structure": "a calculated one from the Open Quantum Materials Database"}, "values": {"band_gap_eV": 0.0, "band_gap_with_spin_orbit_eV": 0.0}, "ground_state": {"method": "r²SCAN", "program": "dft", "energy_above_hull_meV_per_atom": 93, "band_gap_eV": 0.0, "magnetic_order": "none"}, "notes_on_the_results": {"notes": ["When HSE06 is made self-consistent with spin–orbit coupling, there is still no gap."]}, "run_times": {"this_property": ["HSE06 single point with band energies (8 atoms, 100 k-points, bands at 4 k-points): 80 s on 16 vCPUs (AMD EPYC).", "r²SCAN+SOC single point with band energies (8 atoms, 169 k-points, with a search for the band edges over many further k-points): 19 s on 16 vCPUs (AMD EPYC).", "HSE06+SOC single point with band energies (8 atoms, 100 k-points, bands at 4 k-points): 4.5 min on 32 vCPUs (AMD EPYC).", "Together these used 2.9 vCPU-hours."]}}